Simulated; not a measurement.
{"formula": "BaZrV2O8", "space_group": "P-3m1", "property": "lattice thermal conductivity", "of": {"temperature_K": 300}, "method": {"name": "harmonic phonons by finite displacements in r²SCAN", "program": "Our DFT code for the forces and phonopy 4.13 for the interpolation, with our own scripts for the force constants and sums", "known_error": "In our tests of r²SCAN, 11 of 136 crystals with a measured structure had an imaginary mode, and in 7 crystals whose lowest mode was at 20i to 73i cm⁻¹, VASP's lay within 9 cm⁻¹ of it."}, "notes": ["The remaining notes are on the crystal's structure and ground state.", "In our tests on thirteen oxides of pentavalent V, the gap in r²SCAN was from 13% narrower than the measured one to 30% wider, and more often wider."], "caution": "Some of these results are doubtful; see the notes after them.", "values": {"conductivity_W_per_m_K": null}, "structure": {"cell": {"a": 5.627, "c": 7.311}, "sites": [["Ba", "1a", 0, 0, 0], ["Zr", "1b", 0, 0, 0.5], ["V", "2d", "1/3", "2/3", 0.2462], ["O", "2d", "1/3", "2/3", 0.0217], ["O", "6i", 0.1648, 0.8352, 0.3196]], "relaxed_in": "r²SCAN", "starting_structure": "a calculated one, made by putting other elements into a structure from the Materials Project or the Crystallography Open Database and relaxing it with the learned potential PET-OMat"}, "ground_state": {"method": "r²SCAN", "program": "our DFT code", "energy_above_hull_meV_per_atom": 0, "magnetic_order": "none"}, "notes_on_the_results": {"notes": ["No conductivity was calculated, since the Boltzmann equation needs every phonon to be real.", "There are imaginary modes at 3 of the 4 wavevectors that were calculated. The lowest calculated mode is 40i cm⁻¹ at A. It has 65% of its kinetic energy on Ba and 32% on O, and moves the atoms mostly perpendicular to c. Ba moves furthest. So the crystal would distort at 0 K, unless zero-point motion prevents it. Heat can make such a structure stable, which harmonic phonons can't show."]}, "run_times": {"this_property": ["Our DFT code, r²SCAN single point (12 atoms, 144 k-points): 13 s on 4 vCPUs (AMD EPYC).", "Our DFT code, r²SCAN single point, 41 runs: from 8 s (12 atoms, 144 k-points) to 23 s (24 atoms, 72 k-points) on 16 vCPUs (AMD EPYC), summing to 9.6 min.", "Our DFT code, r²SCAN DFPT permittivity and Born charges with their ground state (12 atoms, 4×4×4 k-mesh, further k-points of its own for the field's response): 9 s on 16 vCPUs (AMD EPYC).", "phonopy, phonon spectrum and thermal properties from given force constants (12 atoms): 8 s on 4 vCPUs (Intel Xeon).", "phonopy, phonon density of states from given force constants (12 atoms): 5 s on 4 vCPUs (Intel Xeon).", "Together these used 2.6 vCPU-hours."]}}